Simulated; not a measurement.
{"formula": "BaZnP2O7", "space_group": "P-1", "property": "relaxed structure and ground state", "method": {"name": "B3LYP", "program": "dft", "in_general": "The crystal is relaxed with density functional theory in a plane-wave PAW code, using B3LYP, a hybrid functional that was fitted to molecules, with a fifth of exact exchange, with spin. DFT starts from a learned potential's guess (PET-MAD or PET-OMat) where that lies near the starting structure, and from the starting structure too where the guess goes far. A few collinear magnetic orders are tried wherever a moment survives, and the relaxation keeps the starting symmetry unless such an order lowers it. All this is at 0 K, for perfectly ordered crystals, without zero-point energy, spin–orbit coupling, a Hubbard U or long-range dispersion forces. Here r²SCAN relaxes each crystal first and searches its magnetic orders. B3LYP then relaxes it again on a coarser k-mesh, and its energy is corrected to the usual mesh by the change that r²SCAN shows between the two. In HSE06, where we tested it, that leaves an error of about 2 meV per atom in an insulator, and up to 20 in a metal. Where both functionals give a crystal no moments and a gap of over 0.15 eV, and r²SCAN shows that the coarser mesh displaces its structure, that is corrected in the same way."}, "structure": {"cell": {"a": 5.422, "b": 7.634, "c": 7.665, "alpha": 102.89, "beta": 94.35, "gamma": 93.89}, "sites": [["Ba", "2i", 0.202, 0.2838, 0.4327], ["Zn", "2i", 0.2153, 0.105, 0.882], ["P", "2i", 0.2924, 0.7677, 0.2804], ["P", "2i", 0.3017, 0.6958, 0.8936], ["O", "2i", 0.0696, 0.8825, 0.293], ["O", "2i", 0.132, 0.85, 0.8904], ["O", "2i", 0.2201, 0.5353, 0.7455], ["O", "2i", 0.265, 0.639, 0.0811], ["O", "2i", 0.2914, 0.6493, 0.4135], ["O", "2i", 0.4238, 0.2355, 0.0997], ["O", "2i", 0.4623, 0.1156, 0.6993]], "relaxed_in": "B3LYP", "starting_structure": "a measured one from the Crystallography Open Database", "before_relaxation": {"space_group": "P-1", "cell": {"a": 5.316, "b": 7.309, "c": 7.579, "alpha": 102.68, "beta": 92.13, "gamma": 94.08}, "sites": [["Ba", "2i", 0.2067, 0.2754, 0.4304], ["Zn", "2i", 0.204, 0.1113, 0.8931], ["P", "2i", 0.2926, 0.7691, 0.2865], ["P", "2i", 0.2939, 0.6866, 0.9006], ["O", "2i", 0.0631, 0.8865, 0.2984], ["O", "2i", 0.1105, 0.8422, 0.9039], ["O", "2i", 0.219, 0.516, 0.7547], ["O", "2i", 0.2679, 0.6269, 0.0913], ["O", "2i", 0.2895, 0.652, 0.4279], ["O", "2i", 0.4336, 0.2314, 0.1021], ["O", "2i", 0.4628, 0.107, 0.7022]]}}, "values": {"volume_Å3_per_atom": 13.96, "density_g_per_cm3": 4.07, "formation_energy_eV_per_atom": -2.59, "band_gap_eV": 6.56, "least_direct_gap_eV": 6.56, "magnetic_order": "none"}, "measured": ["Measured at an unlisted temperature: a = 5.316 Å, b = 7.309 Å, c = 7.579 Å, α = 102.68°, β = 92.13° and γ = 94.08° (Zhurnal Neorganicheskoi Khimii 36, 847, 1991; COD 1535769). The relaxed volume is 7.4% larger. In the measured cell, the relaxed fractional coordinates put every atom within 0.18 Å of its measured place."], "notes_on_the_results": {"notes": ["Relaxed BaZnP₂O₇: space group P-1, 22 atoms in the primitive cell, 13.96 Å³ per atom, 4.07 g/cm³", "Neighbours: Ba has 10 O at 2.71 to 3.13 Å [1 more O at 3.65 Å]. Zn has 5 O (4 at 1.97 to 2.02 and 1 at 2.65 Å). P1 and P2 have 4 O at 1.49 to 1.61 Å. O1 has 1 P at 1.54 Å, 1 Zn at 1.99 Å (P–O–Zn 133°) and 2 Ba at 3.03 and 3.10 Å. O2 has 1 P at 1.55 Å, 2 Zn at 1.98 and 2.65 Å and 1 Ba at 2.90 Å. O3 has 1 P at 1.49 Å and 2 Ba at 2.71 and 3.13 Å. O4 has 2 P at 1.61 Å (128° apart). O5 has 1 P at 1.51 Å and 3 Ba (1 at 2.84, 1 at 2.87 and 1 at 3.03 Å). O6 and O7 have 1 P at 1.53 to 1.54 Å, 1 Zn at 1.97 to 2.02 Å (P–O–Zn 125 to 129°) and 1 Ba at 2.86 to 2.97 Å. The shortest Ba–P distance is 3.48 Å, Zn–Zn 3.57 Å and Ba–Zn 3.85 Å.", "Formation energy: −2.590 eV per atom, from bcc Ba (space group Im-3m), hcp Zn (space group P6_3/mmc), black P (space group Cmce; measured enthalpies usually start from red P or else from white P, which lies higher) and O₂ molecules.", "Magnetism: no moments.", "r²SCAN had relaxed the crystal to 13.11 Å³ per atom.", "Band gap (B3LYP): 6.56 eV, direct, at Γ. On this structure r²SCAN's gap is 5.05 eV, and direct."]}, "run_times": {"this_calculation": ["The learned potential PET-MAD, first guess at the structure, which DFT may not use (22 atoms): 26 s on 4 vCPUs (Intel Xeon).", "r²SCAN single point, 3 runs (22 atoms): from 10 s (36 k-points, spin-polarised) to 26 s (128 k-points) on 16 vCPUs, summing to 49 s.", "r²SCAN single point (22 atoms, 12 k-points): 6 s on 4 vCPUs (AMD EPYC).", "r²SCAN relaxation (22 atoms, 36 k-points, 7 steps): 12 s on 16 vCPUs (AMD EPYC).", "B3LYP relaxation (22 atoms, 12 k-points, 10 steps): 70 s on 16 vCPUs (Intel Xeon).", "r²SCAN single point with band energies, 2 runs (22 atoms, 36 k-points): 8 s (bands at 7 k-points) and 32 s (bands at 100 k-points) on 16 vCPUs (AMD EPYC).", "B3LYP single point (22 atoms, 16 k-points): 32 s on 16 vCPUs (AMD EPYC).", "Together these used 56 vCPU-minutes."]}}